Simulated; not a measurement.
{"formula": "Ca2RuOsO6", "space_group": "P2_1/m", "property": "Mössbauer parameters", "of": {"nucleus": "189Os"}, "method": {"name": "r²SCAN", "program": "dft", "known_error": "These runs use the DFT code's usual PAW data, as the ground state did."}, "notes": ["The parameters are for atoms at rest. Velocities are for the γ ray of 36.2 keV. The coupling is eQVzz, for the ground level's tabulated quadrupole moment Q of +860 mb (Stone, IAEA, INDC(NDS)-0833, 2021).", "The hyperfine field rests on the calculated magnetic order, leaves out its orbital and dipolar parts, which can be as large, and isn't given as a value. It has hardly been tested at this nucleus, and may be several times off.", "The isomer shift is against a source of ¹⁸⁹Ir, from the density at the nucleus by a straight line that is fitted to the measured shifts of 5 sites. So few sites, none of them in an alloy, make the known error itself unsure, and three of them are complex ions, which we calculated in salts of our own choice. We haven't compared this nucleus's calculated couplings with measured ones.", "Spin–orbit coupling is left out, which can move the gradients at and beside Os. In our tests it moved some heavy elements' by next to nothing, and Bi's in Bi₂Se₃ by over half.", "The gradients are those of the magnetic state, whose order, uneven filling of the orbitals or slight distortion can give a site a gradient or an asymmetry that the structure's symmetry forbids.", "The gradient at Os depends on how its open d shell is filled, which spin–orbit coupling, left out here, can change. In our tests on four salts of Fe with nearly degenerate d orbitals, the splittings were mostly 1.6 to 3 times too large.", "The remaining notes are on the crystal's structure and ground state.", "Without a U, r²SCAN can turn an insulating oxide or halide with moments into a metal.", "The magnetic orders were compared without spin–orbit coupling, which is strong on Ru and Os, and can change which is lowest.", "r²SCAN can give a metal moments that are too large, or that the real one lacks, and can choose the wrong order."], "values": {"sites": {"Os": {"isomer_shift_mm_per_s": 0.51, "quadrupole_coupling_mm_per_s": 6.08, "Vzz_1e21_V_per_m2": 8.53, "asymmetry": 0.63, "Vzz_axis": "at 80° to its shortest bond (to O)", "contact_hyperfine_field_T": null}}}, "structure": {"cell": {"a": 5.355, "b": 7.647, "c": 5.6, "beta": 90}, "sites": [["Ca", "2e", 0.0172, 0.25, 0.5653], ["Ca", "2e", 0.4835, 0.25, 0.0585], ["Ru", "2a", 0, 0, 0], ["Os", "2d", 0.5, 0, 0.5], ["O", "2e", 0.5995, 0.25, 0.4703], ["O", "2e", 0.9071, 0.25, 0.9745], ["O", "4f", 0.2, 0.0487, 0.3058], ["O", "4f", 0.3103, 0.0496, 0.794]], "relaxed_in": "r²SCAN", "starting_structure": "a calculated one from the Open Quantum Materials Database"}, "ground_state": {"method": "r²SCAN", "program": "dft", "energy_above_hull_meV_per_atom": 23, "magnetic_order": "ferromagnetic"}, "notes_on_the_results": {"notes": ["At Os the calculation gives a contact hyperfine field of −75.5 T, counted as positive along the crystal's net spin moment.", "By Löwdin's projections in the DFT code, Os's d orbitals hold 5.88 electrons, and dxy + dx²−y² − (dxz + dyz)/2 − dz² is 0.00, with z along the axis of Vzz. These counts move charge from anions to cations, so they compare only between sites with like neighbours, and to about 0.03 electron. A positive imbalance makes Vzz more positive, but uneven p orbitals, which aren't counted, often outweigh it.", "The remaining notes are on the crystal's structure and ground state.", "Spin–orbit coupling takes the ground state's density of states at the Fermi level from 0.11 to 0.16 per eV per atom."]}, "run_times": {"this_property": ["r²SCAN single point with electric field gradients (20 atoms, 840 k-points, spin-polarised): 3.2 min on 16 vCPUs (Intel Xeon).", "r²SCAN single point with electric field gradients on a coarser k-mesh as a check (20 atoms, 392 k-points, spin-polarised): 1.9 min on 16 vCPUs (Intel Xeon).", "r²SCAN single point (20 atoms, 512 k-points, spin-polarised): 3.6 min on 16 vCPUs (Intel Xeon).", "Together these used 2.3 vCPU-hours."]}}